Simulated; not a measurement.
{"property": "binding of a point defect to a dislocation", "host": "C", "host_structure": "diamond-cubic", "dislocation": "Frank partial of interstitial type", "burgers_vector": "1/3⟨111⟩, 2.06 Å long", "line": "⟨110⟩", "fault_plane": "{111}", "form": "5/7 ring, with every atom fourfold (rings as seen along the line)", "defect": "interstitial O", "series": ["Interstitials at the Frank partial of interstitial type in diamond, by defect", "Interstitial O at the dislocations of diamond, by dislocation", "Interstitial O at the Frank partial of interstitial type in diamond-cubic elements, by host"], "definition": "The defect's energy in the perfect crystal less that at its best place found at the core, each over the same cell without it, so that a positive value means attraction. The defect is defined by the atoms added and removed, and may take any shape. The main value has the Fermi level at the middle of each method's own gap, and on each side the charge that HSE06 makes stable there, among those found. The cores' own bands keep their filling.", "cell": "A periodic cell of 624 atoms, 10.1 Å long along the line, has two straight dislocations of opposite sign, joined by a ribbon of extrinsic stacking fault. Each lies 13 Å from the nearest other, and the cell was strained to cancel its mean stress, except along the line. One dislocation takes the defect.", "method": "Plane-wave PAW DFT in our DFT code, at 0 K, with no vibrations or spin–orbit coupling. Every run has a cutoff of 330 eV (the middle of its fade, and below the program's default for many elements) and Gaussian smearing of 0.01 eV. r²SCAN relaxed the structures, at its own lattice. The values in HSE06 and a dielectric-dependent r²SCAN hybrid (17.3% exact exchange, which is 1/ε∞ in r²SCAN) are single points on those. Each supercell's energy follows our DFT code's search for lower electronic states, magnetic ones included. The reference is a perfect supercell of 576 atoms with the same length along the line. Forces are under 0.02 eV/Å, at the k-point (¼, ¼, ¼). Charged cells have Kumagai and Oba's correction, with r²SCAN's static permittivity (a mean of 5.8), and the two cells are aligned by the potential at the atoms farthest from the cores. A charge counts only where our own test finds its carriers bound to the defect, and not spread through the cell or along a core. A carrier that only a hybrid's own relaxation would trap is missed.", "search": "At the core the learned potential PET-MAD made 96 relaxations, from unlike hollows and other places and from random leaps. At each charge of the main search another learned potential relaxed 76 starts. In 8 more in all, the interstitial had changed places with a near atom. DFT relaxed 1 structures: the lowest of those. The perfect crystal was searched likewise, with 8 in DFT.", "known_errors": "This kind of calculation missed its small check against measurements. In Si, r²SCAN binds neutral O 44% and neutral B 90% more strongly than measured, and neutral Au 53% more weakly, though measurements average over sites. A weaker check of sites, mostly against images of nitride alloys, passed with 9 of 10: in eight cases in GaN, AlN and diamond (four from one experiment) r²SCAN puts the solute on the observed side of the core, as its size alone would, and in GaN it picks the dislocation that gathers more Al, but not the one that gathers more Mg. Binding energies in other hosts, and the charge levels, are unchecked. In 15 repeats, a cell with 1.8 times the atoms changed r²SCAN's binding by 0.025 eV (3%) on average, and by up to 0.08 eV (20%) for a charged dopant in GaAs. In 5, a longer line changed it by 0.016 eV (1%) on average. In 29 random cases, two searches from different seeds, one twice as wide and neither with exchanges of atoms, gave main values within 0.05 eV in 25. For a vacancy and an interstitial in SiC they differed by 0.6 and 0.7 eV (19 and 66%). In 6 cases the energy at some charge differed by over 0.1 eV, so the other charges and the levels are less sure. On 67 bindings in 14 semiconductors, r²SCAN in VASP differed by 0.024 eV (2%) on average, and at most by 0.18 eV (43%), for Cu in InP. That leaves out five in which VASP ended in another spin state, and those in which it gave no value. In 58 tests of r²SCAN, PBEsol and RPBE on small cells, these settings gave forces within 0.5% of those at 600 eV with the default cores.", "charge": {"at_the_core": 0, "in_the_perfect_crystal": 0}, "binding_energy_eV": {"r²SCAN": 6.57, "HSE06": 6.52, "dielectric-dependent r²SCAN hybrid": 6.64}, "agreement": "All find attraction. They span 0.12 eV, or 2% of their mean size.", "by_charge": {"+2": {"r²SCAN at the core": "not calculated", "r²SCAN in the perfect crystal": "leaves holes in a band"}, "+1": {"r²SCAN at the core": "not calculated", "r²SCAN in the perfect crystal": "3 C at 1.27–1.45 Å, 1.0 μB, and metastable, as freeing carriers to a band gains 1.10 eV"}, "0": {"r²SCAN at the core": "2 C at 1.31–1.33 Å, 0.0 μB", "r²SCAN in the perfect crystal": "2 C at 1.27 Å, 0.0 μB", "binding_eV": {"r²SCAN": 6.57, "HSE06": 6.52}}}, "charge_levels": {"about": "Transitions between the charges that count, in eV above the perfect crystal's valence edge, so with no shallow, hydrogen-like ones. HSE06 has only the charges that r²SCAN makes stable, or nearly so, in or near its gap, at the core or in the crystal. The core's are given only within the window in which the clean core stays neutral, as judged by the clean array's bands and by opening a bond to trap two carriers. Here it's narrowed by a deeper trap, which separate runs found by relaxing a guest's charged form without the guest.", "r²SCAN": {"crystal's_gap": 4.38, "in_the_perfect_crystal": "none found", "window": [0.14, 3.3], "at_the_core": "none found", "binding_eV_with_the_Fermi_level_at_the_window's_ends": [6.57, 6.57]}, "HSE06": {"crystal's_gap": 5.29, "in_the_perfect_crystal": "none found", "window": [0.15, 3.95], "at_the_core": "none found", "binding_eV_with_the_Fermi_level_at_the_window's_ends": [6.52, 6.52]}}, "structures_in_r²SCAN": {"about": "Of the main states. Atoms are given in Å from the guest, with z along the line, and at the core y normal to {111}. The crystal's nearest neighbours are 1.54 Å apart. An interstitial's clean site is the six nearest atoms of the clean cell. A Löwdin charge depends on its basis, and suits only a comparison of the two places.", "clean_core": {"period_ang": 2.52, "in_5.03_ang_of_line": {"rings_of_3_4_5_or_7_atoms": {"5": 4, "7": 6}, "atoms_without_their_four_usual_neighbours": {}}, "shortest_and_longest_bonds_ang": {"C–C": [1.44, 1.8]}, "least_and_greatest_bond_angle_deg": [94, 130]}, "at_the_core": {"ang_from_the_core's_middle": 1.4, "side": "away from the extra half-plane (stretched)", "clean_site's_Voronoi_volume_percent_over_the_crystal's": 8.7, "electron's_potential_energy_at_the_clean_site_over_the_far_atoms'_eV": -0.22, "nearest_atoms": "2 C at 1.31–1.33 Å", "host_atoms_that_moved_over_0.3_bonds": 0, "Lowdin_charge_e": -0.32, "moment_added_to_the_cell_muB": 0.0, "atoms": ["O 0.00 0.00 0.00", "C -0.38 1.24 -0.16", "C -0.43 -1.26 0.11", "C 0.33 -1.72 -1.09", "C 1.70 -1.08 -0.58", "C 1.11 1.84 -0.26", "C -1.14 1.50 1.12", "C 2.08 -0.19 0.78", "C 0.30 -1.69 1.47", "C -1.13 1.48 -1.44", "C -1.91 -1.48 -0.02", "C 1.86 1.33 0.95", "C -0.35 0.94 2.34", "C -0.44 -1.00 -2.41", "C 2.06 -0.19 -1.71", "C 1.67 -1.05 1.93", "C 1.85 1.34 -1.55"]}, "in_the_perfect_crystal": {"nearest_atoms": "2 C at 1.27 Å", "host_atoms_that_moved_over_0.3_bonds": 0, "Lowdin_charge_e": -0.3, "moment_added_to_the_cell_muB": 0.0, "relaxation_volume_from_the_cell's_pressure_ang3": 10.0, "atoms": ["O 0.00 0.00 0.00", "C 0.00 1.19 -0.44", "C 0.00 -1.19 -0.44", "C -0.76 1.51 0.86", "C 0.76 -1.51 0.86", "C -1.48 -1.44 -0.45", "C 1.48 1.44 -0.45", "C 0.00 0.81 2.07", "C 0.00 -0.81 2.07", "C 0.74 -1.39 -1.72", "C -0.74 1.39 -1.72", "C 2.14 0.79 0.81", "C -2.14 -0.79 0.81", "C -2.16 0.81 0.81", "C 2.16 -0.81 0.81"]}}, "run_times": ["r²SCAN relaxation of the host alone in the dipole's cell, with a search for lower electronic states, in our DFT code (624 atoms): 456 s on 8 vCPUs (AMD EPYC).", "a search of a defect's sites and shapes, with the learned potential PET-MAD, 2 runs (576 to 624 atoms): 397 to 701 s each on 16 vCPUs (Intel Xeon).", "r²SCAN relaxation of the defect in the dipole's cell, with a search for lower electronic states, in our DFT code (625 atoms): 17 s on one H100.", "relaxations with a learned potential, and not DFT, 9 runs (577 to 625 atoms): 4 to 54 s each on one shared H100.", "HSE06 single point of the defect in the dipole's cell, with a search for lower electronic states, in our DFT code (625 atoms): 26 s on one H100.", "HSE06 single point of the host alone in the dipole's cell, with a search for lower electronic states, in our DFT code (624 atoms): 30 s on one H200.", "r²SCAN relaxation of carriers that the clean core traps, in the dipole's cell, with a search for lower electronic states, in our DFT code, 2 runs (624 atoms): 412 to 2,054 s each on 8 vCPUs (AMD EPYC).", "dielectric-dependent r²SCAN hybrid single point of the defect in the dipole's cell, with a search for lower electronic states, in our DFT code (625 atoms): 31 s on one H100.", "dielectric-dependent r²SCAN hybrid single point of the host alone in the dipole's cell, with a search for lower electronic states, in our DFT code (624 atoms): 30 s on one H200.", "r²SCAN relaxation of the host alone in the perfect supercell, with a search for lower electronic states, in our DFT code (576 atoms): 261 s on 8 vCPUs (AMD EPYC).", "r²SCAN relaxation of the defect in the perfect supercell, with a search for lower electronic states, in our DFT code, 8 runs (577 atoms): 15 to 40 s each on one H100.", "HSE06 single point of the defect in the perfect supercell, with a search for lower electronic states, in our DFT code (577 atoms): 24 s on one H100.", "HSE06 single point of the host alone in the perfect supercell, with a search for lower electronic states, in our DFT code (576 atoms): 25 s on one H200.", "dielectric-dependent r²SCAN hybrid single point of the defect in the perfect supercell, with a search for lower electronic states, in our DFT code (577 atoms): 28 s on one H100.", "dielectric-dependent r²SCAN hybrid single point of the host alone in the perfect supercell, with a search for lower electronic states, in our DFT code (576 atoms): 42 s on one H200."]}